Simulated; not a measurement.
{"formula": "FrK2Ag3Sb2", "space_group": "R-3m", "property": "refractive index and optical absorption", "method": {"name": "r²SCAN+rVV10 by independent particles, moved to HSE06's gap, without excitons, local fields, phonons or spin–orbit coupling", "program": "dft", "known_error": "In our tests on 54 crystals with direct gaps over 1.2 eV, it missed the refractive index measured below the gap by 3% on average, while Abbe numbers were about a quarter too high, and absorption near the edge was often only half the measured."}, "notes": ["If p, d or f levels of Sb form a band edge, spin–orbit coupling mixes them, which can shrink the spread between polarisations.", "The onsets share the error of HSE06's gap. In our tests on 80 compounds of Cu or Ag, HSE06 missed the measured gap by 0.35 eV on average, and was usually too narrow.", "Coordinates of k are in the reciprocal axes of the conventional cell.", "The remaining notes are on the crystal's structure and ground state.", "Nearly all the compounds of Fr from which the hull is built are copies of like elements' compounds, so a missing competing phase is likelier than usual.", "The gap in r²SCAN+rVV10 is typically 20 to 30% too narrow, by our tests.", "With spin–orbit coupling a gap in r²SCAN+rVV10 is usually too narrow, so it needn't be nearer the real one than the gap without."], "caution": "Some of these results are doubtful; see the notes after them.", "structure": {"cell": {"a": 6.236, "c": 22.979}, "sites": [["Fr", "3a", 0, 0, 0], ["K", "6c", 0, 0, 0.4138], ["Ag", "9d", 0.5, 0, 0.5], ["Sb", "6c", 0, 0, 0.2546]], "relaxed_in": "r²SCAN+rVV10", "starting_structure": "a guess, made by putting other elements into another crystal's structure, with its cell estimated from like compounds, by learned potentials and a fit to DFT's volumes"}, "values": {"refractive_index_at_long_wavelengths": 2.88, "electronic_permittivity": 8.3, "refractive_index_at_589_nm": 3.91, "refractive_index_at_589_nm_by_polarisation": {"across c": 3.91, "along c": 3.94}, "birefringence_at_long_wavelengths": 0.075, "birefringence_at_589_nm": 0.035, "abbe_number": null, "onset_of_direct_absorption_at_1_per_μm_eV": 1.61, "onset_above_band_gap_eV": 0.07, "onset_of_direct_absorption_at_10_per_μm_eV": 2.13, "direct_absorption_at_589_nm_per_μm": 8.0, "efficiency_of_an_ideal_solar_cell_0.5_μm_thick_by_direct_absorption_percent": 28.4}, "ground_state": {"method": "r²SCAN+rVV10", "program": "dft", "energy_above_hull_meV_per_atom": 0, "magnetic_order": "none"}, "notes_on_the_results": {"notes": ["Every transition is moved up by 0.31 eV, which makes the least direct gap 1.58 eV, as in HSE06. The band gap in HSE06 is 1.54 eV, and without phonons nothing is absorbed between the two.", "The transition across r²SCAN+rVV10's least direct gap, at the zone-boundary point k = (0, 0, 1.5), is allowed: its Kane energy 2|p|²/m is 3.61 eV, as a mean over polarisations (5.4 across c and 0.00 along c). That is summed over the 2 transitions within about 0.03 eV of the lowest.", "Some polarisation reaches 1 per μm at 1.59 eV, and at 2.00 eV all of them do, a spread of 0.41 eV. By axis, it is first reached at 1.59 eV across c and 2.00 eV along c.", "Up to 9 eV, the mean ε₂, smoothed by 0.1 eV, has peaks of 13 at 3.0 eV and 13 at 3.5 eV.", "Light of 589 nm lies above the direct gap, so the index there is the real part of a complex one, which we haven't tested and which can change fast with the wavelength. The mean index rises by 0.5360 from 656 to 486 nm, for an Abbe number of 5.5, which doesn't count, since the crystal absorbs at or near those wavelengths.", "Sunlight (AM1.5G) offers 27.6 mA/cm² above the band gap of 1.54 eV, of which a film 500 nm thick on a mirror, with no reflection at its front, absorbs 24.9. With only the radiative loss of a perfect absorber with that gap, a film's efficiency would be 28.4%.", "Spin–orbit coupling, which is left out, narrows the least direct gap by 0.18 eV, and may move the onsets by as much. The absorption at 589 nm could then be much stronger."]}, "run_times": {"this_property": ["HSE06 single point with band energies (8 atoms, 108 k-points, bands at 4 k-points): 62 s on 32 vCPUs (Intel Xeon).", "r²SCAN+rVV10 single point with independent-particle optics, 2 runs (8 atoms, 108 k-points): 53 s (1 k-point for the optics, 14 empty bands) and 15 min (46 empty bands, k·p interpolation between the k-points) on 4 vCPUs (Intel Xeon).", "Together these used 96 vCPU-minutes."]}}